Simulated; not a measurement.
{"formula": "Tl3Ga9O2S13", "space_group": "P-6", "property": "second-order optical susceptibility", "method": {"name": "r²SCAN perturbation theory to third order, for the electrons at low frequency with the ions held", "program": "The DFT code, with our own scripts for the figures over directions", "known_error": "In our tests on 17 crystals with gaps over 1.5 eV in r²SCAN, a main entry was typically 15% from the one measured with infrared light and at worst 3 times it, in NaNO₂, and small entries were far rougher."}, "notes": ["The response has local fields but no excitons, and keeps r²SCAN's own gap, which is about 2.5 eV on its k-mesh, though a mesh can miss the band edges.", "d is half of χ⁽²⁾, in Voigt's notation with x along a and z along c. Symmetry, and Kleinman's at low frequency, gives the entries that aren't listed, and all change sign in the inverted crystal.", "A powder's d is Kurtz and Perry's root mean square over orientations, which ignores phase matching. The largest d is a size, without its sign.", "Miller's ratio is the powder's d over the cube of the mean linear susceptibility.", "The tests that give the known error had no compound of Tl.", "The values leave out spin–orbit coupling.", "The remaining notes are on the crystal's structure and ground state.", "The gap in r²SCAN is typically 20 to 30% too narrow, by our tests.", "With spin–orbit coupling a gap in r²SCAN is usually too narrow, so it needn't be nearer the real one than the gap without."], "structure": {"cell": {"a": 9.643, "c": 7.443}, "sites": [["Tl", "1a", 0, 0, 0], ["Tl", "1b", 0, 0, 0.5], ["Tl", "1c", "1/3", "2/3", 0], ["Ga", "3k", 0.072, 0.4566, 0.5], ["Ga", "6l", 0.4421, 0.2458, 0.2348], ["O", "2i", "2/3", "1/3", 0.2361], ["S", "1d", "1/3", "2/3", 0.5], ["S", "3j", 0.3616, 0.3337, 0], ["S", "3k", 0.3852, 0.3388, 0.5], ["S", "6l", 0.0222, 0.3176, 0.2453]], "relaxed_in": "r²SCAN", "starting_structure": "a calculated one from the Materials Project"}, "values": {"powder_d_pm_per_V": 5.11, "largest_d_with_pump_and_harmonic_polarised_alike_pm_per_V": 7.41, "light_polarised_for_that_d": "at θ = 90° from z and φ = 24° from x", "d_pm_per_V": {"d22": -7.03, "d11": 2.34}, "refractive_indices_for_light_polarised": {"across c": 2.338, "along c": 2.35}, "miller_ratio_pm_per_V": 0.057}, "ground_state": {"method": "r²SCAN", "program": "dft", "energy_above_hull_meV_per_atom": 7, "magnetic_order": "none"}, "run_times": {"this_property": ["r²SCAN DFPT Raman tensors and χ⁽²⁾ with their ground state (27 atoms, 3×3×3 k-mesh, 80-point k-mesh for the density and further k-points of its own for the field's response): 7.0 min on 16 vCPUs (Intel Xeon)."]}}